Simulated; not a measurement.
{"formula": "Ba2YCu4O8", "space_group": "Cmmm", "property": "the elastic constants, and the bulk, shear and Young's moduli", "method": {"name": "small strains, starting from the crystal as relaxed in revPBE", "program": "our DFT code", "run_in": "revPBE", "as_run": ["Our DFT code strained the relaxed crystal, in revPBE."], "in_general": "The cell is strained slightly along each independent direction, its atoms are relaxed, and the elastic constants are read from the stresses, in the ground state's own method and magnetic order. The moduli are Hill's means for a dense polycrystal at 0 K. They say how a perfect crystal gives at first, and nothing of when it yields or breaks. Our DFT code, VASP or ABINIT gives the forces and stresses, and our own scripts fit the constants to them. Outside our DFT code they also relax the atoms, and they correct VASP's stress for its cutoff."}, "notes": ["Our DFT code strained the relaxed crystal, in revPBE."], "caution": "Some of these results are doubtful; see the notes after them.", "values": {"bulk_modulus_in_GPa": null, "shear_modulus_in_GPa": null, "Young's_modulus_in_GPa": null}, "structure": {"cell": {"a": 3.914, "b": 27.959, "c": 3.908}, "sites": [["Ba", "4i", 0, 0.1353, 0], ["Y", "2a", 0, 0, 0], ["Cu", "4j", 0, 0.287, 0.5], ["Cu", "4j", 0, 0.4398, 0.5], ["O", "4i", 0, 0.4484, 0], ["O", "4j", 0, 0.0515, 0.5], ["O", "4j", 0, 0.219, 0.5], ["O", "4j", 0, 0.3534, 0.5]], "relaxed_in": "revPBE", "starting_structure": "a measured one from the Crystallography Open Database"}, "notes_on_the_results": {"notes": ["Stiffness: no reliable result. A strain moves atoms by up to 0.14 Å, and the stresses aren't linear in the strain, so they give no reliable elastic constants. With strains of half the size, the fit makes the softest strain 30% softer. An equal strain along every axis, which keeps the symmetry, gives a bulk modulus of 97.0 GPa, and the fitted constants give 97.3 for that strain.", "A linear fit to the stresses all the same gives, in GPa, C₁₁ = 223, C₁₂ = 62.3, C₁₃ = 93.5, C₂₂ = 102, C₂₃ = 39.9, C₃₃ = 159, C₄₄ = 6.6, C₅₅ = 64.2, C₆₆ = 44.5 (atoms relaxed under strains of about 2%, x along a and y in the plane of a and b). Hill's mean of those gives a bulk modulus of 88.9 GPa and a shear modulus of 31.7 GPa. These numbers may be far off, and don't count as results."]}, "run_times": {"this_calculation": ["Our DFT code, revPBE relaxation in a fixed cell for the elastic constants, 15 runs (15 atoms, 15×15×15 k-mesh): from 3.1 min (6 steps) to 25 min (8 steps) on 16 vCPUs, summing to 2.6 h.", "Our DFT code, revPBE single point for the elastic constants (15 atoms, 15×15×15 k-mesh): 27 s on 16 vCPUs (AMD EPYC).", "Together these used 41 vCPU-hours."]}}